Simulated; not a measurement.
{"formula": "NaGaSiSe4", "space_group": "Cmcm", "property": "orbital make-up of the electronic states", "method": {"name": "r²SCAN+rVV10, with Löwdin's projections of the states", "program": "our DFT code", "known_error": "In our tests on 61 crystals, our DFT code and VASP agreed within 0.05 eV on a centre and 1 point on a share nine times in ten, but another choice of orbitals often changes a share by 10 to 60% of itself, and typically moves a centre by 0.1 eV, or by 0.3 for an early metal's d and 0.7 for a metal's p."}, "notes": ["Our DFT code projects the states on free atoms' orbitals, made orthogonal by Löwdin's method, and our own script averages over energy, so counts and shares are approximate.", "A shell's centre is the mean energy of the middle 80% of its filled states, over all its element's atoms, and its marks are the means around their 10% and 90% points. Its count includes its share of the bonds, so a formally empty shell has one too.", "Energies are from the valence-band top, and states are counted down to −17 eV. A shell may have gaps between its marks, so its centre is a mean and needn't be a level. Weight in a distant band can pull a mark far out, and the centre too.", "The shares of the highest filled and the lowest empty state are means over any states that are degenerate with them. Those within 0.3 eV can differ, since a flatter band nearby can outweigh that state.", "The rest of the states lies in shells that aren't named, such as most elements' outer s, or in no orbital, as between the atoms. At the lowest empty state it is so large that the named shells are a poor description. Most metals' empty p shells aren't projected on, so their neighbours' counts and shares take in part of that weight.", "These states are calculated without spin–orbit coupling, which would split Se 4p.", "The remaining notes are on the crystal's structure and ground state.", "The gap in r²SCAN+rVV10 is typically 20 to 30% too narrow, by our tests."], "values": {"filled_shells": {"Ga 4s": {"electrons_per_atom": 1.0, "centre_eV": -7.41, "lower_mark_eV": -13.8, "upper_mark_eV": -5.1}, "Ga 4p": {"electrons_per_atom": 1.7, "centre_eV": null, "lower_mark_eV": null, "upper_mark_eV": -2.2}, "Si 3p": {"electrons_per_atom": 2.2, "centre_eV": null, "lower_mark_eV": null, "upper_mark_eV": -3.1}, "Se 4p": {"electrons_per_atom": 4.6, "centre_eV": -2.58, "lower_mark_eV": -5.7, "upper_mark_eV": -0.7}}, "shares_within_0.3_eV_of_the_valence_band_top_percent": {"Se 4p": 99, "the rest": 1}, "shares_within_0.3_eV_of_the_conduction_band_bottom_percent": {"Ga 4s": 25, "Se 4p": 23, "Si 3p": 9, "Ga 4p": 8, "the rest": 35}, "shares_of_the_highest_filled_state_percent": {"Se 4p": 99, "the rest": 1}, "shares_of_the_lowest_empty_state_percent": {"Ga 4s": 23, "Se 4p": 19, "Ga 4p": 6, "Si 3p": 5, "the rest": 47}}, "structure": {"cell": {"a": 8, "b": 11.865, "c": 7.463}, "sites": [["Na", "4a", 0, 0, 0], ["Ga", "4c", 0, 0.3677, 0.25], ["Si", "4c", 0, 0.6338, 0.25], ["Se", "8f", 0, 0.2471, 0.5107], ["Se", "8g", 0.2176, 0.5092, 0.25]], "relaxed_in": "r²SCAN+rVV10", "starting_structure": "a calculated one from the Alexandria database"}, "ground_state": {"method": "r²SCAN+rVV10", "program": "our DFT code", "energy_above_hull_meV_per_atom": 46, "magnetic_order": "none"}, "notes_on_the_results": {"notes": ["Part of Ga 4p lies far down, among the s bands, which pull its lower mark down to −13.4 eV, and can pull its centre too, which comes out at −5.85 eV, so neither is given as a value.", "Part of Si 3p lies far down, among the s bands, which pull its lower mark down to −13.1 eV, and can pull its centre too, which comes out at −6.19 eV, so neither is given as a value."]}, "run_times": {"this_property": ["Our DFT code, r²SCAN+rVV10 single point with density of states (14 atoms, 4×4×4 k-mesh, 648-point k-mesh for the density of states): 40 s on 16 vCPUs (Intel Xeon)."]}}